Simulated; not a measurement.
{"material": "amorphous Al₇₂Ti₁₉Mg₉ oxide", "family": "silicate glasses and oxynitrides", "design": {"base": "Al", "second": "Mg", "second_percent": 9, "third": "Ti", "third_percent": 19, "fourth": null, "fourth_percent": 0, "nitrogen": 0}, "nominal_atomic_percent": {"Al": 28.24, "Mg": 3.53, "O": 60.78, "Ti": 7.45}, "method": "One cell of this glass, which learned potentials quenched from the melt and DFT then relaxed. One cell's values scatter about the glass's. Springs kept the hot anions from pairing. So fast a quench leaves more disorder than a real glass has, and the composition may really crystallise or unmix. VASP then calculated the cells in r²SCAN+rVV10 at one k-point, without spin. A learned potential proposes how the ions follow a strain or a field, and directions in which it slides are pinned. That can leave one cell's modulus a fifth too high. The moduli are Voigt's averages, an upper bound. Neighbours are counted within 1.32 times the cation's usual distance to its three nearest anions, and their means are over the cations. The mean bond length averages each kind of bond's median. The formation energy is from the elements' crystals and molecules, with no correction. The electrons' responses are plain r²SCAN's. The spectrum is of independent electrons on a finer mesh, with the empty bands raised by HSE06's shift. Tauc's line is fitted where α is 30,000 to 200,000 per cm, and no gap is given where it ends well below the cells' lowest transitions. The index is at 633 nm, from ε∞ in a finite field, with that spectrum's dispersion.", "check_against_measurements": {"summary": "Against measurements on dense films and bulk glasses of oxides and oxynitrides, this method's mean error, and its root-mean-square error in a change, were: density 1% low and 5% (45 cases); Young's modulus 18% low and 21% (29 cases); index 1% high and 3% (34 cases); dielectric constant κ 3% low and 37% (76 cases); Tauc gap 13% low and 23% (31 cases, and 1 with no value). Over amorphous materials of all sorts, they were 1% high and 2% for 50 bond lengths, and 1% high and 13% for 53 coordination numbers. No formation energy or thermal conductivity was compared.", "properties": {"density": {"bar": "met", "least_change_taken_as_resolved": "12%"}, "Young's modulus": {"bar": "missed, with an error in a change of 21% (23% among films), against a bar of 11% and 64% for predicting no change", "least_change_taken_as_resolved": "26%"}, "refractive index": {"bar": "missed, with an error in a change of 4.1% among films, against a bar of 3.5% and 19% for predicting no change", "least_change_taken_as_resolved": "7%"}, "dielectric constant κ": {"bar": "missed, with an error in a change of 37% (45% among films), against a bar of 15% and 90% for predicting no change", "least_change_taken_as_resolved": "45%"}, "Tauc gap": {"bar": "missed, with an error in a change of 23%, against a bar of 9% and 39% for predicting no change", "least_change_taken_as_resolved": "26%"}, "mean bond length": {"bar": "missed, with an error in a change of 2.7% among films, against a bar of 2% and 22% for predicting no change", "least_change_taken_as_resolved": "4%"}, "mean coordination number": {"bar": "missed, with an error in a change of 13% (15% among films), against a bar of 10% and 69% for predicting no change", "least_change_taken_as_resolved": "17%"}}}, "atoms_in_the_cell": {"Al": 28, "Mg": 4, "O": 60, "Ti": 7}, "density_g_per_cm3": 3.343, "youngs_modulus_gpa": 148.349, "mean_coordination": 4.846, "mean_bond_length_angstrom": 1.855, "formation_energy_ev_per_atom": -3.229, "static_dielectric_constant": 12.027, "refractive_index": 1.834, "tauc_gap_ev": 4.4, "bulk_modulus_gpa": 117.598, "shear_modulus_gpa": 57.511, "electronic_dielectric_constant": 3.271, "hse06_gap_between_levels_at_gamma_ev": 4.108, "failures": [], "structure_from_the_learned_potential": {"cubic_cell_side_angstrom": 10.219, "positions_angstrom": {"Al": [[3.846, 4.09, 4.096], [4.931, 0.723, 0.406], [0.485, 6.274, 8.565], [7.679, 5.29, 8.105], [6.265, 2.597, 8.3], [4.338, 1.495, 3.389], [2.899, 8.46, 0.587], [9.482, 3.351, 5.5], [9.981, 5.038, 0.91], [5.246, 7.952, 9.915], [6.802, 5.373, 1.131], [1.712, 0.243, 8.581], [6.676, 8.367, 7.192], [3.265, 3.869, 1.515], [2.103, 1.193, 1.151], [8.554, 1.126, 7.666], [3.411, 7.595, 7.764], [1.874, 4.937, 6.466], [1.516, 8.213, 6.008], [4.566, 8.885, 5.138], [2.717, 0.999, 5.483], [9.739, 8.971, 7.72], [4.153, 5.585, 9.415], [0.171, 5.805, 4.067], [4.962, 4.818, 6.437], [0.451, 9.234, 1.713], [5.741, 7.688, 2.627], [6.776, 0.793, 5.422]], "Mg": [[8.483, 8.373, 4.747], [0.1, 3.445, 8.644], [6.563, 3.314, 3.476], [0.132, 2.793, 2.449]], "O": [[9.427, 5.168, 8.061], [8.82, 6.495, 4.241], [5.495, 4.584, 4.65], [9.439, 2.598, 7.065], [8.692, 1.396, 2.059], [1.891, 8.87, 7.846], [0.483, 4.668, 5.409], [7.807, 1.672, 9.212], [0.976, 0.585, 2.436], [5.576, 6.136, 0.084], [8.098, 4.001, 4.613], [8.49, 0.287, 5.14], [5.913, 9.581, 5.984], [7.064, 3.712, 1.607], [7.432, 7.058, 8.479], [6.546, 6.129, 2.733], [9.115, 9.139, 0.76], [4.255, 9.446, 10.1], [9.926, 7.782, 9.014], [6.736, 8.391, 0.658], [4.966, 1.831, 9.296], [1.731, 7.922, 1.911], [0.008, 2.248, 4.324], [4.234, 5.865, 7.701], [3.283, 7.178, 9.581], [9.969, 8.241, 6.167], [1.517, 7.037, 4.383], [1.926, 3.763, 7.78], [2.189, 1.679, 9.598], [4.541, 3.236, 2.613], [5.178, 8.199, 8.134], [4.787, 3.296, 7.368], [3.633, 4.085, 10.05], [3.098, 5.242, 2.751], [3.82, 0.064, 4.418], [6.761, 5.088, 6.643], [10.201, 0.401, 8.171], [8.458, 6.047, 0.658], [4.561, 7.538, 3.999], [9.512, 9.154, 3.166], [2.79, 1.177, 7.241], [6.525, 0.833, 1.13], [6.953, 4.061, 9.128], [1.891, 2.874, 1.686], [4.226, 7.754, 1.667], [3.19, 2.431, 4.538], [3.323, 8.147, 6.073], [1.326, 10.094, 5.26], [6.974, 1.727, 6.89], [0.977, 5.498, 10.026], [6.994, 7.374, 5.696], [6.016, 1.553, 4.047], [1.653, 6.513, 7.244], [3.312, 4.928, 5.539], [1.633, 9.73, 0.259], [6.819, 8.986, 3.196], [0.116, 4.869, 2.592], [9.573, 3.347, 0.409], [8.013, 9.477, 7.747], [3.785, 0.927, 1.752]], "Ti": [[10.132, 0.433, 4.207], [7.936, 2.39, 0.652], [7.756, 9.885, 1.91], [3.323, 2.65, 8.378], [2.93, 7.026, 3.121], [8.298, 7.68, 9.989], [7.218, 5.721, 4.807]]}}, "structure_relaxed_by_dft": {"cubic_cell_side_angstrom": 10.218, "positions_angstrom": {"Al": [[3.839, 4.096, 4.089], [4.931, 0.73, 0.405], [0.49, 6.27, 8.569], [7.68, 5.293, 8.1], [6.27, 2.595, 8.294], [4.341, 1.499, 3.388], [2.892, 8.461, 0.587], [9.48, 3.342, 5.496], [9.979, 5.036, 0.911], [5.242, 7.952, 9.922], [6.807, 5.376, 1.128], [1.725, 0.248, 8.576], [6.68, 8.368, 7.201], [3.258, 3.872, 1.51], [2.104, 1.188, 1.156], [8.553, 1.122, 7.671], [3.413, 7.597, 7.767], [1.871, 4.934, 6.464], [1.517, 8.2, 6.007], [4.566, 8.881, 5.136], [2.714, 0.998, 5.475], [9.762, 8.974, 7.733], [4.153, 5.58, 9.412], [0.172, 5.801, 4.071], [4.958, 4.822, 6.431], [0.448, 9.234, 1.708], [5.742, 7.69, 2.623], [6.776, 0.787, 5.418]], "Mg": [[8.487, 8.372, 4.746], [0.094, 3.434, 8.643], [6.562, 3.32, 3.473], [0.127, 2.785, 2.444]], "O": [[9.429, 5.167, 8.059], [8.824, 6.499, 4.252], [5.492, 4.591, 4.645], [9.439, 2.589, 7.061], [8.693, 1.403, 2.061], [1.887, 8.867, 7.851], [0.479, 4.664, 5.411], [7.807, 1.681, 9.206], [0.974, 0.582, 2.438], [5.566, 6.134, 0.097], [8.096, 3.993, 4.609], [8.486, 0.28, 5.128], [5.914, 9.576, 5.986], [7.069, 3.717, 1.609], [7.431, 7.057, 8.481], [6.557, 6.137, 2.725], [9.106, 9.146, 0.758], [4.254, 9.449, 10.104], [9.924, 7.773, 9.022], [6.729, 8.375, 0.676], [4.969, 1.829, 9.284], [1.722, 7.915, 1.911], [0.017, 2.243, 4.322], [4.234, 5.868, 7.699], [3.286, 7.176, 9.584], [9.969, 8.246, 6.173], [1.513, 7.035, 4.385], [1.921, 3.763, 7.779], [2.211, 1.671, 9.603], [4.536, 3.237, 2.61], [5.182, 8.199, 8.142], [4.788, 3.298, 7.363], [3.63, 4.076, 10.04], [3.092, 5.247, 2.741], [3.823, 0.061, 4.41], [6.76, 5.097, 6.636], [10.205, 0.408, 8.186], [8.461, 6.048, 0.645], [4.563, 7.53, 3.998], [9.507, 9.154, 3.158], [2.783, 1.178, 7.237], [6.526, 0.832, 1.121], [6.941, 4.067, 9.115], [1.887, 2.87, 1.683], [4.214, 7.765, 1.678], [3.189, 2.432, 4.536], [3.325, 8.147, 6.077], [1.335, 10.08, 5.253], [6.971, 1.719, 6.886], [0.984, 5.498, 10.031], [6.996, 7.383, 5.7], [6.017, 1.556, 4.046], [1.651, 6.51, 7.24], [3.307, 4.928, 5.535], [1.628, 9.729, 0.265], [6.812, 8.992, 3.199], [0.113, 4.866, 2.594], [9.569, 3.348, 0.406], [8.026, 9.475, 7.753], [3.787, 0.927, 1.756]], "Ti": [[10.135, 0.427, 4.208], [7.927, 2.389, 0.654], [7.755, 9.889, 1.915], [3.325, 2.652, 8.379], [2.929, 7.035, 3.118], [8.295, 7.69, 9.987], [7.218, 5.727, 4.812]]}}, "run_times": ["melt and quench on the learned potential PET-MAD-S 1.6 (with VASP's single points, to correct its pressure), 6 runs (97 to 100 atoms): 2,871 to 7,190 s each on 4 vCPUs (AMD EPYC, Intel Xeon).", "r²SCAN+rVV10 relaxation in VASP, 6 runs (97 to 100 atoms): 343 to 1,206 s each on 16 vCPUs (AMD EPYC, Intel Xeon).", "r²SCAN response to a field in VASP, 4 runs (99 to 100 atoms): 580 to 1,589 s each on 16 vCPUs (AMD EPYC, Intel Xeon).", "r²SCAN+rVV10 force constants in VASP, 4 runs (99 to 100 atoms): 494 to 685 s each on 16 vCPUs (AMD EPYC).", "r²SCAN+rVV10 elastic constants in VASP, 6 runs (97 to 100 atoms): 590 to 1,050 s each on 16 vCPUs (AMD EPYC).", "HSE06 levels in VASP, 4 runs (99 to 100 atoms): 133 to 196 s each on 16 vCPUs (AMD EPYC).", "r²SCAN optical spectrum in VASP, 4 runs (99 to 100 atoms): 324 to 632 s each on 16 vCPUs (AMD EPYC, Intel Xeon)."]}